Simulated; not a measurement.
{"formula": "Sc12Co6In", "space_group": "Im-3", "property": "Bader charges", "method": {"name": "r²SCAN, with Bader's analysis of the density", "program": "our DFT code", "known_error": "In our tests on over 100 crystals, our DFT code's and VASP's mean charges of an element differed by 0.01 e in the median, and by about 0.3 e at most, in perchlorates, where our DFT code's match a calculation with all the electrons."}, "notes": ["A Bader charge is not an oxidation state: in a salt it's usually smaller, and in an alloy it also counts how the atoms share the space.", "Our own script averages the atoms' charges, and gives any maximum of the density on a bond between two like atoms of a non-metal or metalloid to those atoms.", "Electrons between the atoms, as in an electride, count as an atom's unless the density has a maximum there.", "The remaining notes are on the crystal's structure and ground state.", "r²SCAN puts the magnetic metals Cr, Fe and Co too low in energy beside many of their compounds, so one that has been made can seem unstable, most of all where that element is among its competing phases.", "r²SCAN can give a metal moments that are too large, or that the real one lacks, and can choose the wrong order."], "values": {"mean_charges_e": {"Sc": 1.26, "Co": -1.9, "In": -2.62}, "mean_basin_volumes_Å3": {"Sc": 13.9, "Co": 24.2, "In": 42.0}, "electrons_outside_the_atoms_per_formula_unit": 1.09}, "structure": {"cell": {"a": 8.994}, "sites": [["Sc", "24g", 0, 0.1953, 0.2966], ["Co", "12e", 0.1191, 0, 0.5], ["In", "2a", 0, 0, 0]], "relaxed_in": "r²SCAN", "starting_structure": "a calculated one from the Alexandria database"}, "ground_state": {"method": "r²SCAN", "program": "our DFT code", "energy_above_hull_meV_per_atom": 47, "magnetic_order": "ferrimagnetic"}, "notes_on_the_results": {"notes": ["The density has maxima away from the nuclei, whose 1.09 electrons per formula unit belong to no atom.", "The basins leave out 3% of the cell, where the density is under 0.001 electrons per bohr³ or belongs to no atom."]}, "run_times": {"this_property": ["Our DFT code, r²SCAN single point with Bader charges (19 atoms, 256 k-points, spin-polarised): 62 s on 16 vCPUs (AMD EPYC)."]}}